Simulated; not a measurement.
{"formula": "Ta2Rh5Al", "space_group": "Pbam", "property": "relaxed structure and formation energy", "method": {"name": "r²SCAN", "program": "dft", "known_error": "On alloys and other crystals with few anions or none in our tests, it missed measured formation enthalpies by 0.05 eV per atom and volumes by 1.5% on average. Its competing phases and elements may have used any of our builds. Put on one zero, their energies agreed within 0.13 meV per atom in nine of ten, but about one magnetic run in fifty ended in another state."}, "notes": ["A learned potential took the relaxation's first steps, and DFT finished it. No distortion of lower symmetry was looked for, except any that an order of spins or orbitals brings, so the crystal may be unstable against one.", "The values with spin–orbit coupling rest on a further run, with no atom moved. All the others leave it out.", "The hull is built from a list of measured and predicted phases of these elements, in the same method. Most of those were relaxed by a learned potential and then loosely by DFT, which in a few left the potential's cell as it was.", "In our tests the cohesive energies of 22 transition metals missed by 0.4 eV per atom on average, and a compound carries its elements' errors in proportion.", "The states at the Fermi level are averaged over about 0.1 eV.", "A label such as Rh1 counts that element's sites, in the structure's order.", "The formation energy is relative to bcc Ta, fcc Rh and fcc Al.", "Our list of phases has no other structure of this formula, so none was compared."], "values": {"formation_energy_eV_per_atom": -0.791, "energy_above_hull_meV_per_atom": 0, "cohesive_energy_eV_per_atom": 6.63, "band_gap_eV": 0.0, "states_at_fermi_level_per_eV_per_atom": 0.13, "unenhanced_sommerfeld_coefficient_mJ_per_K2_per_mol_of_atoms": 0.3, "density_g_per_cm3": 12.91, "volume_Å3_per_atom": 14.53, "magnetic_order": "none", "formation_energy_with_spin_orbit_eV_per_atom": -0.793, "band_gap_with_spin_orbit_eV": 0.0, "states_at_fermi_level_with_spin_orbit_per_eV_per_atom": 0.13, "dimensions_of_bonding": 3, "is_polar": false, "nearest_neighbours_Å": {"Rh–Al": 2.54, "Ta–Rh": 2.65}, "neighbours": {"Ta": "10 Rh at 2.65 to 2.80 Å and 2 Al at 3.05 Å [cuboctahedron]", "Rh1": "4 Ta at 2.69 Å, 2 Al at 2.71 Å and 6 Rh (2 at 2.77 and 4 at 2.86 Å) [cuboctahedron]", "Rh2": "2 Al at 2.54 Å, 4 Ta (2 at 2.67, 1 at 2.74 and 1 at 2.80 Å) and 7 Rh (6 at 2.86 and 1 at 3.11 Å)", "Rh3": "1 Al at 2.61 Å, 4 Ta (2 at 2.65 and 2 at 2.74 Å) and 7 Rh (2 at 2.72, 1 at 2.77 and 4 at 2.86 Å) [cuboctahedron]", "Al": "8 Rh (4 at 2.54, 2 at 2.61 and 2 at 2.71 Å) and 4 Ta at 3.05 Å [cuboctahedron]"}, "shortest_distances_of_other_pairs_Å": {"Ta–Ta": 3.58}, "lowest_mixture_of_other_formulas": [{"formula": "TaRh2", "space_group": "I4_1/amd", "share_of_atoms": 0.75, "formation_energy_eV_per_atom": -0.633, "structure_is_from": "our own calculations"}, {"formula": "RhAl", "space_group": "Pm-3m", "share_of_atoms": 0.25, "formation_energy_eV_per_atom": -1.167, "structure_is_from": "the Materials Project"}], "energy_above_that_mixture_meV_per_atom": -25}, "structure": {"cell": {"a": 5.428, "b": 10.645, "c": 4.022}, "sites": [["Ta", "4g", 0.181, 0.1406, 0], ["Rh", "2b", 0, 0, 0.5], ["Rh", "4g", 0.1928, 0.3917, 0], ["Rh", "4h", 0.0728, 0.7426, 0.5], ["Al", "2d", 0, 0.5, 0.5]], "relaxed_in": "r²SCAN", "before_relaxation": {"source": "a guess, made by putting other elements into another crystal's structure, and relaxing or resizing it with learned potentials", "space_group": "Pbam", "cell": {"a": 5.432, "b": 10.712, "c": 4.006}, "sites": [["Ta", "4g", 0.1788, 0.1416, 0], ["Rh", "2b", 0, 0, 0.5], ["Rh", "4g", 0.1887, 0.3932, 0], ["Rh", "4h", 0.0699, 0.7459, 0.5], ["Al", "2d", 0, 0.5, 0.5]]}}, "notes_on_the_results": {"notes": ["The relaxed crystal is itself among the listed phases, one built by analogy with a form of Ti₂Rh₅Al.", "No lower state came from starting with parallel spins.", "It has no gap, as the valence and conduction bands overlap, by at least 0.48 eV.", "With spin–orbit coupling it has no gap, as the valence and conduction bands overlap by at least 0.47 eV. Without it there is none, as they overlap by at least 0.48 eV. The two overlaps come from different k-points, so a change in them needn't all be the coupling's."]}, "run_times": {"relaxation_and_ground_state": ["The learned potential PET-MAD, first guess at the structure, which DFT may not use (16 atoms): 13 s on 4 vCPUs (AMD EPYC).", "r²SCAN single point, 2 runs (16 atoms): 11 s (140 k-points, light settings) and 21 s (48 k-points, spin-polarised) on 4 vCPUs (AMD EPYC).", "r²SCAN single point, 3 runs (16 atoms): from 9 s (140 k-points, spin-polarised, light settings) to 11 s (378 k-points) on 16 vCPUs (AMD EPYC), summing to 30 s.", "r²SCAN relaxation (16 atoms, 180 k-points, 6 steps): 15 s on 16 vCPUs (AMD EPYC).", "r²SCAN single point with band energies, 4 runs (16 atoms, 192 k-points): from 8 s (bands at 34 k-points) to 33 s (bands at 564 k-points) on 16 vCPUs (AMD EPYC), summing to 71 s.", "r²SCAN single point with density of states (16 atoms, 108 k-points, 864-point k-mesh for the density of states): 15 s on 16 vCPUs (AMD EPYC).", "r²SCAN+SOC single point with density of states (16 atoms, 108 k-points, 864-point k-mesh for the density of states): 54 s on 16 vCPUs (AMD EPYC).", "r²SCAN+SOC single point with band energies (16 atoms, 108 k-points, bands at 14 k-points): 22 s on 16 vCPUs (Intel Xeon).", "Together these used 58 vCPU-minutes."]}}